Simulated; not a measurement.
{"formula": "Ti2O3", "space_group": "P-1", "property": "orbital make-up of the electronic states", "method": {"name": "r²SCAN+U (U = 1.4 eV on Ti), with Löwdin's projections of the states", "program": "our DFT code", "known_error": "In our tests on eleven compounds of Cr to Ni, VASP's U, which acts on other orbitals than our DFT code's, gave the d states 1 to 9 points more of the valence edge, in one made the lowest empty state another band's, and moved the d states' centre up by up to 0.4 eV and the anion's p down by up to 0.6 in the five where those were compared, while another choice of orbitals often changes a share by 10 to 60% of itself."}, "notes": ["Our DFT code projects the states on free atoms' orbitals, made orthogonal by Löwdin's method, and our own script averages over energy, so counts and shares are approximate.", "A shell's centre is the mean energy of the middle 80% of its filled states, over all its element's atoms, and its marks are the means around their 10% and 90% points. Its count includes its share of the bonds, so a formally empty shell has one too.", "What a shell has below the lowest energy that is counted, as in the 2s bands of N, O and F, is left out, so its count can be short.", "Energies are from the valence-band top, and states are counted down to −12 eV. A shell may have gaps between its marks, so its centre is a mean and needn't be a level. Weight in a distant band can pull a mark far out, and the centre too.", "The U lowers the filled states of the shell that it acts on and raises the empty ones, so these figures depend on its size.", "The shares of the highest filled and the lowest empty state are means over any states that are degenerate with them. Those within 0.3 eV can differ, since a flatter band nearby can outweigh that state.", "The rest of the states lies in shells that aren't named, such as most elements' outer s, or in no orbital, as between the atoms. Most metals' empty p shells aren't projected on, so their neighbours' counts and shares take in part of that weight.", "The remaining notes are on the crystal's structure and ground state.", "A real form can lie above another if it is made at high pressure or temperature. DFT can also misrank two forms, as r²SCAN puts rutile above anatase, and hcp Co above bcc.", "A non-collinear magnetic order, of which none was calculated, may be lower.", "r²SCAN+U can choose the wrong magnetic order, or give one to a crystal that really has none.", "A U can give moments to a compound with one d electron that really has none, as it does the metal SrVO₃, and VO₂, whose ions really pair.", "With a U, an order of the d orbitals can distort a crystal far more than it really does."], "caution": "The crystal's structure or ground state is in some doubt; see the notes after the results.", "values": {"filled_shells": {"Ti 3d": {"electrons_per_atom": 2.1, "centre_eV": -3.7, "lower_mark_eV": -6.9, "upper_mark_eV": -0.2}, "O 2p": {"electrons_per_atom": 5.0, "centre_eV": -5.36, "lower_mark_eV": -7.0, "upper_mark_eV": -3.9}}, "shares_within_0.3_eV_of_the_valence_band_top_percent": {"Ti 3d": 84, "O 2p": 14, "the rest": 2}, "shares_within_0.3_eV_of_the_conduction_band_bottom_percent": {"Ti 3d": 91, "O 2p": 7, "the rest": 2}, "shares_of_the_highest_filled_state_percent": {"Ti 3d": 84, "O 2p": 14, "the rest": 2}, "shares_of_the_lowest_empty_state_percent": {"Ti 3d": 91, "O 2p": 6, "the rest": 3}}, "structure": {"cell": {"a": 5.15, "b": 5.218, "c": 5.5, "alpha": 118.08, "beta": 90.31, "gamma": 119.2}, "sites": [["Ti", "2i", 0.1432, 0.2901, 0.4471], ["Ti", "2i", 0.3527, 0.7088, 0.056], ["O", "2i", 0.0566, 0.7962, 0.2407], ["O", "2i", 0.2419, 0.8115, 0.7491], ["O", "2i", 0.4601, 0.5027, 0.2542]], "relaxed_in": "r²SCAN+U (U = 1.4 eV on Ti)", "starting_structure": "a measured one from the Crystallography Open Database"}, "ground_state": {"method": "r²SCAN+U", "program": "our DFT code", "energy_above_hull_meV_per_atom": 11, "magnetic_order": "antiferromagnetic"}, "notes_on_the_results": {"notes": ["The remaining notes are on the crystal's structure and ground state.", "The crystal's structure is within 0.1 Å of space group C2/c.", "The crystal's relaxation began in space group R-3c with 10 atoms in the primitive cell, and didn't keep that symmetry.", "The crystal lies 11 meV per atom above another structure of this formula, one from OQMD in space group Immm.", "The electrons with a U may settle in several states, and this is the lowest that a search found in this cell."]}, "run_times": {"this_property": ["Our DFT code, r²SCAN+U single point with density of states (20 atoms, 196 k-points, 1,008-point k-mesh for the density of states, spin-polarised): 21 min on 16 vCPUs (Intel Xeon)."]}}